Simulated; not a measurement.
{"formula": "ThOTe", "space_group": "P4/nmm", "property": "relaxed structure and ground state", "method": {"name": "r²SCAN", "program": "VASP 6.6.1", "in_general": "The crystal is relaxed with density functional theory in VASP, a plane-wave PAW code, using r²SCAN, a meta-GGA functional, with spin. DFT starts from a learned potential's guess (PET-MAD or PET-OMat) where that lies near the starting structure, and from the starting structure too where the guess goes far. A few collinear magnetic orders are tried wherever a moment survives, and the relaxation keeps the starting symmetry unless such an order lowers it. All this is at 0 K, for perfectly ordered crystals, without zero-point energy, spin–orbit coupling, a Hubbard U or long-range dispersion forces. VASP gives the energies, forces and stresses, and our own optimiser moves the atoms and the cell, with the stress corrected for the finite cutoff.", "caveats": ["Spin–orbit coupling, which is left out, may narrow this gap. In our tests on 257 tellurides, pooled over methods from PBE and r²SCAN to hybrids and G₀W₀, it took 0.2 eV off the gap in the median, and up to 0.6."]}, "notes": ["Thorium has no stable isotope, so this crystal is radioactive."], "values": {"volume_Å3_per_atom": 24.39, "density_g_per_cm3": 8.52, "formation_energy_eV_per_atom": -2.901, "cohesive_energy_eV_per_atom": 6.57, "band_gap_eV": 1.1, "least_direct_gap_eV": 1.1, "magnetic_order": "none"}, "structure": {"origin_choice": 2, "cell": {"a": 4.041, "c": 8.962}, "sites": [["Th", "2c", 0.25, 0.25, 0.1468], ["O", "2a", 0.75, 0.25, 0], ["Te", "2c", 0.25, 0.25, 0.672]], "relaxed_in": "r²SCAN", "starting_structure": "a measured one from the Crystallography Open Database", "before_relaxation": {"space_group": "P4/nmm", "origin_choice": 2, "cell": {"a": 4.128, "c": 7.558}, "sites": [["Th", "2c", 0.25, 0.25, 0.1708], ["O", "2a", 0.75, 0.25, 0], ["Te", "2c", 0.25, 0.25, 0.6348]]}}, "measured": ["Measured at an unlisted temperature: a = 4.128 Å and c = 7.558 Å (Beck and Dausch, Zeitschrift für anorganische und allgemeine Chemie 571, 162, 1989; COD 1539644). The relaxed volume is 13.6% larger. In the measured cell, the relaxed fractional coordinates put every atom within 0.29 Å of its measured place."], "notes_on_the_results": {"notes": ["Relaxed ThOTe: space group P4/nmm, 6 atoms in the primitive cell, 24.39 Å³ per atom, 8.52 g/cm³", "Neighbours: Th has 4 O at 2.41 Å and 4 Te at 3.29 Å [ThO₄Te₄ square antiprism; 1 more Te at 4.26 Å]. O has 4 Th at 2.41 Å. Te has 4 Th at 3.29 Å. The shortest Th–Th distance is 3.88 Å.", "The strongest bonds, judged by their lengths, form layers, and the shortest contact between those is Te–Te at 4.20 Å.", "DFT ends in this structure both from the starting structure and from a learned potential's guess.", "Formation energy: −2.901 eV per atom, from fcc Th (space group Fm-3m), O₂ molecules and trigonal Te (space group P3_121).", "Magnetism: no moments survive from a start with parallel spins.", "Band gap (r²SCAN): 1.10 eV, direct, at Γ. Spin–orbit coupling, which is left out, may narrow this gap. In our tests on 257 tellurides, pooled over methods from PBE and r²SCAN to hybrids and G₀W₀, it took 0.2 eV off the gap in the median, and up to 0.6."]}, "run_times": {"this_calculation": ["VASP, r²SCAN single point, 2 runs (6 atoms, 75 k-points, spin-polarised, light settings): 92 to 96 s each on 4 vCPUs (AMD EPYC).", "The learned potential PET-OMat, finite-difference Hessian to precondition DFT's relaxation, 5 runs (6 atoms): 7 to 8 s each on 4 vCPUs (Intel Xeon), summing to 38 s.", "VASP, r²SCAN relaxation, 5 runs (6 atoms): from 2.2 min (32 k-points, 3 steps) to 8.0 min (75 k-points, 12 steps) on 4 vCPUs (AMD EPYC), summing to 25 min.", "VASP, r²SCAN single point with band energies (6 atoms, 64 k-points, bands at 66 k-points): 1.9 min on 4 vCPUs (AMD EPYC).", "Together these used 2.0 vCPU-hours."]}}